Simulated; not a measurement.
{"formula": "LiMgMoF6", "space_group": "P-31c", "property": "altermagnetism and spin splitting", "method": {"name": "r²SCAN+U (U = 2.7 eV on Mo)", "program": "dft", "known_error": "Its classing of a given order agreed with a second analysis for all 137 antiferromagnets in our tests, so it is as sure as the calculated order and structure."}, "notes": ["These values belong to the calculated collinear order, which may well not be the real one, and another order would have others.", "The remaining notes are on the crystal's structure and ground state.", "The gap in r²SCAN+U may be too narrow, but a U on Mo or W can also open a gap in a crystal that is really a metal.", "r²SCAN+U can choose the wrong magnetic order, or give one to a crystal that really has none."], "caution": "The crystal's structure or ground state is in some doubt; see the notes after the results.", "structure": {"cell": {"a": 5.101, "c": 8.901}, "sites": [["Li", "2c", "1/3", "2/3", 0.25], ["Mg", "2b", 0, 0, 0], ["Mo", "2d", "2/3", "1/3", 0.25], ["F", "12i", 0.0086, 0.3298, 0.127]], "relaxed_in": "r²SCAN+U (U = 2.7 eV on Mo)", "starting_structure": "a calculated one from the Alexandria database"}, "values": {"is_altermagnet": false, "largest_spin_moment_within_a_sphere_μB": 1.76}, "ground_state": {"method": "r²SCAN+U", "program": "dft", "energy_above_hull_meV_per_atom": 20, "magnetic_order": "antiferromagnetic", "kind_of_order_is_decided_in_this_method": false}, "notes_on_the_results": {"notes": ["In the calculated order, spins are opposed in 2/3 of the Mo–Mo pairs at 5.10 Å and in 2/3 at 5.34 Å. The real crystal's pattern can be another.", "It isn't an altermagnet, since a translation takes one spin's atoms to the other's, which makes the two spins' bands the same at every k-point. None of the orders that were searched is one.", "The remaining notes are on the crystal's structure and ground state.", "The crystal lies 20 meV per atom above another structure of this formula, one from our own calculations in space group P4_2nm.", "The magnetic order is undecided, since the lowest states are too close to rank with confidence.", "The gap depends on the order: in r²SCAN+U and on the same k-points, another state, with a net moment of 3.0 μB per formula unit, has a gap that is 0.09 eV narrower."]}}